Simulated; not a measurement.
{"formula": "Tl2SrBr4", "space_group": "C2/m", "property": "effective masses", "method": {"name": "r²SCAN+rVV10 without spin–orbit coupling or phonons, as the bare bands' conductivity masses, averaged over each edge's carriers at 300 K", "program": "The DFT code and BoltzTraP2 26.3.1", "known_error": "Without spin–orbit coupling, masses in compounds of Tl, Pb, Bi, Po or At can be far off, and in our tests on two lead chalcogenides were about four times the measured ones or more."}, "notes": ["A carrier's mass is the harmonic mean over directions.", "The distance to the next band is the least at one k-point, among the states within 0.1 eV of the edge.", "Spin–orbit coupling on its heavy atoms can change the masses markedly.", "Coordinates of k are in the reciprocal axes of the conventional cell.", "The remaining notes are on the crystal's structure and ground state.", "Without spin–orbit coupling, the gap in r²SCAN+rVV10 of a halide of Tl or Pb is typically about 10% too narrow.", "With spin–orbit coupling a gap in r²SCAN+rVV10 is usually too narrow, so it needn't be nearer the real one than the gap without."], "caution": "Some of these results are doubtful; see the notes after them.", "structure": {"cell": {"a": 12.739, "b": 4.573, "c": 9.113, "beta": 117.08}, "sites": [["Tl", "4i", 0.3488, 0, 0.3424], ["Sr", "2a", 0, 0, 0], ["Br", "4i", 0.0832, 0, 0.3672], ["Br", "4i", 0.3273, 0, 0.9258]], "relaxed_in": "r²SCAN+rVV10", "starting_structure": "a calculated one from the Alexandria database"}, "values": {"electron_mass_mₑ": 0.72, "electron_masses_by_direction_mₑ": {"at 6° from a": 0.4, "along b": 0.75, "at 6° from the normal to the ab plane": 3.5}, "electron_density_of_states_mass_mₑ": 1.3, "effective_density_of_conduction_states_at_300_K_per_cm3": 3.9e+19, "conduction_bottom_at": "zone-boundary point k = (1, 0, 0)", "distance_to_the_next_conduction_band_eV": 0.34, "hole_mass_mₑ": 1.8, "hole_masses_by_direction_mₑ": {"at 9° from [10−1]": 1.2, "along b": 1.8, "at 12° from [101]": 4.9}, "hole_density_of_states_mass_mₑ": 4.6, "effective_density_of_valence_states_at_300_K_per_cm3": 2.4e+20, "valence_top_at": "near k = (1, 0.32, 0)", "distance_to_the_next_valence_band_eV": 0.08}, "ground_state": {"method": "r²SCAN+rVV10", "program": "dft", "energy_above_hull_meV_per_atom": 49, "magnetic_order": "none"}, "notes_on_the_results": {"notes": ["HSE06 puts the valence top at zone-boundary point k = (1, 0, 0), so the holes' masses may differ from these.", "The remaining notes are on the crystal's structure and ground state.", "The crystal's relaxation moved far from the starting structure."]}, "run_times": {"this_property": ["r²SCAN+rVV10 single point with band energies, 3 runs (7 atoms, 45 k-points): from 7 s (bands at 2 k-points) to 16 s (bands at 56 k-points) on 4 vCPUs (Intel Xeon), summing to 33 s.", "r²SCAN+rVV10 single point with band energies, 4 runs (7 atoms, 45 k-points): from 9 s (bands at 256 k-points) to 13 s (bands at 320 k-points) on 16 vCPUs (Intel Xeon), summing to 43 s.", "BoltzTraP2, band interpolation and Boltzmann transport (7 atoms, 5 bands, 643 irreducible k-points): 27 s on 4 vCPUs (AMD EPYC).", "Together these used 15 vCPU-minutes."]}}